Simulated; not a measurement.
{"formula": "La3Au", "space_group": "Pnma", "property": "magnetic ground state among collinear orders", "method": {"name": "r²SCAN", "program": "dft", "known_error": "On metals with no moment on V to Ni or in an f shell in our tests, it told rightly whether a magnet has a net moment or is an antiferromagnet in 4 of 7, gave moments to 7 of 18 that have no magnetic order, and made weak magnets' moments several times too large. Its competing phases and elements may have used any of our builds. Put on one zero, their energies agreed within 0.13 meV per atom in nine of ten, but about one magnetic run in fifty ended in another state."}, "notes": ["The moments are spins alone, and a site's is that within a sphere whose radius is about 0.4 of its atom's shortest bond.", "A label such as La1 counts that element's sites, in the structure's order.", "The values with spin–orbit coupling rest on a further run, with no atom moved and the spins started along c. All the others leave it out.", "The polarisation is averaged over about 0.1 eV."], "caution": "Some of these results are doubtful; see the notes after them.", "values": {"magnetic_order": "ferromagnetic", "kind_of_order_is_decided_in_this_method": false, "net_moment_μB_per_formula_unit": 0.52, "magnetisation_T": 0.045, "site_moments_μB": {"La1": 0.07, "La2": 0.06}, "spin_polarisation_at_fermi_level_percent": 10, "with_spin_orbit": {"net_spin_moment_μB_per_formula_unit": 0.55}, "without_it_on_the_same_k_points": {"net_spin_moment_μB_per_formula_unit": 0.55}, "list_of_orders": [{"order": "parallel spins", "energy_meV_per_magnetic_atom": 0}, {"order": "no moments", "energy_meV_per_magnetic_atom": 3.2}]}, "structure": {"cell": {"a": 7.386, "b": 10.58, "c": 6.918}, "sites": [["La", "4c", 0.0168, 0.25, 0.1409], ["La", "8d", 0.185, 0.0582, 0.6751], ["Au", "4c", 0.3882, 0.25, 0.9307]], "relaxed_in": "r²SCAN", "starting_structure": "a calculated one from the Alexandria database"}, "ground_state": {"method": "r²SCAN", "program": "dft", "energy_above_hull_meV_per_atom": 17}, "notes_on_the_results": {"notes": ["By their coarse meshes of k-points, the list's energies can be several meV off.", "The magnetic order is undecided, since the lowest states are too close to rank with confidence. One of them has no moments, and the values are for another. DFT often gives a metal weak moments that the real one lacks, so this one's may not be real.", "No state is clearly lower than this one, of those found from eight collinear starts. The list's distances and energies, per La, are from rougher runs with fewer k-points, on the structure relaxed from parallel spins. With the two compared states relaxed and with the full k-points, the best other state lies 1.8 meV per La higher. One rougher run, whose opposed spins are slight within the atomic spheres, ended 2.3 meV per La above parallel spins, and isn't counted among the other states."]}}